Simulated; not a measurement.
{"property": "binding energies and charge levels of a defect pair", "host": "zinc-blende GaAs", "formula": "GaAs", "space_group": "F-43m", "defect": "Si on a site of Ga next to Te on a site of As", "symbol": "Si_Ga–Te_As", "method": "The defects' values and the gaps are calculated by DFT, and not measured. The main ones are the hybrid HSE06's, with r²SCAN's beside them where those were obtained. The program is the DFT code, a plane-wave PAW code, at 420 eV, with one mean-value k-point in each supercell. In every functional the cell is held at r²SCAN's lattice, and the host's sites and the distances between them are r²SCAN's. At each charge r²SCAN relaxed many starts in the small cell (sites, bonds made or broken, spins and random moves), and the best of those in the main cell. HSE06 then relaxed the best few at the charges that might be stable, with further starts where a carrier might settle on one atom. In the main cell the lowest states' energies add r²SCAN's change from that k-point to a 2×2×2 mesh. Charged cells have Kumagai and Oba's correction (Phys. Rev. B 89, 195205), by our own code, with the static permittivity. Band edges are the perfect crystal's in the same functional, a hybrid's from a coarse mesh plus r²SCAN's change to a fine one, and they aren't shifted to the measured gap. As a check of the size, r²SCAN's lowest structures were relaxed again in the large cell. There is no spin–orbit coupling, dispersion term or vibrational energy. Each run's spin is collinear and fixed. Open shells with no net spin were tried only on dangling bonds in a covalent crystal, or where some moments had turned over by themselves. Holes on separate anions were mostly tried only with parallel spins, so their net spin is undecided.", "known_error": "Against 60 measured levels of pairs, most of them in Si and none a deep one in an oxide, this method's HSE06 missed by 0.09 eV on average and by at most 0.42, so close levels or spins may be in the wrong order, and 14 of the 60 came out metastable or at or beyond a band's edge. Against 18 measured binding energies HSE06 missed by 0.21 eV on average and by at most 0.74, nearly always binding too strongly. Other functionals' values weren't checked against measurements. Levels in wide-gap oxides and nitrides are probably less sure, since they move with the share of exact exchange. The large cell moved about 95% of r²SCAN's levels and bindings by 0.09 eV or less, though it tends to move a layered host's further. Searching 61 defects again, with three times the random moves, found a lower state in HSE06 for 5 of them, by 0.2 to 0.5 eV, and at 7 of 183 stable charges.", "definitions": "The two parts are nearest neighbours of their kinds of site, and an interstitial lies beside its partner or on an atom beside it. A binding energy is the separate parts' energy less the pair's, so it's positive where they attract. At a fixed charge the parts share it in the cheapest way that their counted states allow, which may leave a hole (h⁺) or an electron (e⁻) to the crystal. At a given Fermi level each has its own stable charge, and electrons come and go at that level. A neutral defect is the lowest of its neutral state and its charged ones with their carriers given to the crystal, at the band's edge or self-trapped. Each charge has the lowest sites, shape and spin that were found for it, so a level may join states on unlike sites. Levels are thermodynamic. Stable charges, structures and unlabelled values are HSE06's. A level at or just beyond an edge is of a localised state, and may lie inside the real gap, above all where HSE06's is too narrow. Another functional's values are for the same charges, from its own valence band, and may lie outside its own gap. They're left out where no such state was obtained in it, or its lowest isn't counted. A state isn't counted if a carrier has over 30% of its weight spread on the far half of the atoms, so shallow, hydrogen-like levels are missing, and such a donor or acceptor shows as charged across the gap. Nor is one in which the host breaks down at an extreme charge, by joining its anions with more holes than the parts bring or by further atoms leaving their sites, though most that have a milder charge's shape do count, as do most pairs with v_O at +2. Such states weren't searched in full. A state's energy is its cell's less the perfect cell's, with its electrons exchanged at the valence band's top and no reservoir for its atoms. Its nearest atoms are in Å from its middle. An atom's moment is the spin in its share of the cell, which can be a neighbour's dangling bond's. A small v is a vacancy.", "notes_with_values_in_HSE06_unless_they_name_another_method": [], "band_gap_eV": {"HSE06": 1.35, "r2SCAN": 0.96}, "binding_energies": {"at_fixed_charge": [{"reaction": "Si_Ga(+1) + Te_As(+1) → Si_Ga–Te_As(+2)", "binding_eV": {"HSE06": -0.49, "r2SCAN": -0.47, "r2SCAN_in_the_large_cell": -0.47}}, {"reaction": "Si_Ga(+1) + Te_As(+1) + 2 e⁻ → Si_Ga–Te_As(0)", "binding_eV": {"HSE06": -0.04}}], "by_fermi_level_in_HSE06": [{"fermi_level": "the valence band's top", "reaction": "Si_Ga(+1) + Te_As(+1) → Si_Ga–Te_As(+2)", "binding_eV": {"HSE06": -0.49}}, {"fermi_level": "mid-gap", "reaction": "Si_Ga(+1) + Te_As(+1) → Si_Ga–Te_As(+2)", "binding_eV": {"HSE06": -0.49}}, {"fermi_level": "the conduction band's bottom", "reaction": "Si_Ga(+1) + Te_As(+1) + 2 e⁻ → Si_Ga–Te_As(0)", "binding_eV": {"HSE06": -0.04}}], "between_neutral_defects_in_HSE06": {"binding_eV": {"HSE06": -0.04}, "with_their_carriers_in_the_crystal": ["Si_Ga(+1)", "Te_As(+1)"]}, "further_apart_in_r2SCAN": {"charge": 2, "about": "Some pairings beyond nearest neighbours, on the nearest pair's kinds of site, each relaxed once at its spin, with no search. A negative energy means that it's bound more strongly.", "pairings": [{"sites_apart_Å": 4.7, "energy_above_the_nearest_pair_eV": {"r2SCAN": -0.24}}]}}, "stable_charges_in_HSE06": [2, 0], "charge_transition_levels": [{"transition": "(+2/0)", "above_valence_band_eV": {"HSE06": 1.12, "r2SCAN": 0.91, "r2SCAN_in_the_large_cell": 0.92}, "below_conduction_band_in_HSE06_eV": 0.23}], "levels_of_metastable_charges_between": [{"transition": "(+1/0)", "above_valence_band_eV": {"HSE06": 0.87, "r2SCAN": 0.72}, "below_conduction_band_in_HSE06_eV": 0.48}], "parts_alone": {"Si_Ga": {"stable_charges_in_HSE06": [1], "charge_transition_levels": []}, "Te_As": {"stable_charges_in_HSE06": [1], "charge_transition_levels": []}}, "states": [{"method": "HSE06, with r²SCAN's change to the finer mesh in its energy", "charge": 2, "stable_for_fermi_levels_eV": [0.0, 1.12], "net_spin_μB": 0, "structure": "One Si lies on a 4-fold site of Ga, with 3 As at 2.37 Å and 1 Te at 2.58 Å. One Te lies on a 4-fold site of As, with 1 Si at 2.58 Å and 3 Ga at 2.73 Å. Those two atoms are 2.58 Å apart.", "energy_eV": {"HSE06": 1020.539}, "of_which_Kumagai_Oba_correction_eV": 0.388, "nearest_atoms": ["Si 0.74 -0.74 0.75", "Te -0.74 0.74 -0.75", "As 2.05 0.74 2.05", "As 2.05 -2.05 -0.74", "As -0.74 -2.05 2.05", "Ga -2.34 2.34 0.80", "Ga 0.80 2.34 -2.34", "Ga -2.34 -0.80 -2.34"]}, {"method": "HSE06, with r²SCAN's change to the finer mesh in its energy", "charge": 1, "stable_for_fermi_levels_eV": null, "net_spin_μB": 1, "structure": "One Si lies 0.80 Å from a 4-fold site of Ga, with 3 As at 2.35 Å. One Te lies on a 4-fold site of As, with 3 Ga at 2.67 Å and 1 Si at 3.05 Å. Those two atoms are 3.05 Å apart. Its largest moments, in μB, are 0.45 on Si.", "energy_eV": {"HSE06": 1021.915}, "of_which_Kumagai_Oba_correction_eV": 0.105}, {"method": "HSE06, with r²SCAN's change to the finer mesh in its energy", "charge": 0, "stable_for_fermi_levels_eV": [1.12, 1.35], "net_spin_μB": 0, "structure": "One Si lies between the sites, with 3 As at 2.41 Å and 3 Ga at 2.98 to 2.99 Å. One Te lies on a 4-fold site of As, with 3 Ga at 2.64 Å. A 4-fold site of Ga is empty, 1.43 Å from the Si and 2.24 Å from the Te. Those two atoms are 3.67 Å apart.", "energy_eV": {"HSE06": 1022.784}, "of_which_Kumagai_Oba_correction_eV": 0, "nearest_atoms": ["Si 0.98 -0.98 0.98", "Te -1.14 1.14 -1.14", "As 1.58 -1.58 -1.28", "As 1.58 1.27 1.58", "As -1.27 -1.58 1.58", "Ga -2.75 -0.19 -2.75", "Ga 0.19 2.75 -2.75", "Ga -2.75 2.75 0.19", "Ga 3.01 -3.01 0.15", "Ga 3.01 -0.15 3.01", "Ga 0.15 -3.01 3.01"], "next_state_found": {"method": "HSE06", "higher_by_eV": {"HSE06": 0.38}, "net_spin_μB": 0, "structure": "One Ga lies between the sites, with 3 As at 2.43 to 2.48 Å and 1 Si at 2.46 Å. One Te lies on a 4-fold site of As, with 3 Ga at 2.63 to 2.64 Å. One Si lies 0.67 Å from a 4-fold site of Ga, with 4 As at 2.38 to 2.82 Å and 1 Ga at 2.46 Å. A 4-fold site of Ga is empty, 1.19 Å from the Ga, 2.26 Å from the Te and 3.44 Å from the Si."}}], "search": {"charges_tried": [-2, -1, 0, 1, 2, 3, 4], "r2SCAN_relaxations_in_the_small_cell": 301, "r2SCAN_relaxations_in_the_main_cell": 28, "HSE06_relaxations": 8}, "host_crystal": {"lattice": "relaxed in r²SCAN", "primitive_cell_Å": ["2.8335 -2.8335 0.0000", "-2.8335 0.0000 -2.8333", "2.8335 2.8335 0.0000"], "atoms_Å": ["Ga 0.0000 0.0000 0.0000", "As 1.4167 -1.4167 -1.4167"], "static_permittivity_in_r2SCAN_xx_yy_zz": [13.6, 13.6, 13.6], "supercells": {"small": {"atoms": 64, "nearest_image_Å": 11.3}, "main": {"atoms": 216, "nearest_image_Å": 17.0, "matrix": [[3, 6, 3], [3, 0, 3], [3, 0, -3]], "k_point": [0.23, -0.23, -0.25]}, "large": {"atoms": 440, "nearest_image_Å": 23.7}}}, "run_times": ["search of many r²SCAN relaxations, four at a time, in the small cell, 11 runs (64 atoms): 701 to 2,074 s each on 16 vCPUs (AMD EPYC).", "r²SCAN relaxation, in the main cell: 72 s on 32 vCPUs (AMD EPYC).", "r²SCAN relaxation, in the main cell, 29 runs: 7 to 17 s each on one H100.", "HSE06 band edges, in the primitive cell (2 atoms): 15 s on 32 vCPUs (AMD EPYC).", "r²SCAN band edges, in the primitive cell, 2 runs (2 atoms): 6 to 25 s each on 32 vCPUs (AMD EPYC).", "HSE06 relaxation, in the main cell, 9 runs: 16 to 54 s each on one H100.", "r²SCAN single point, in the main cell on 2×2×2 k-points: 273 s on 32 vCPUs (AMD EPYC).", "r²SCAN single point, in the main cell on 2×2×2 k-points, 12 runs: 11 to 24 s each on one H100.", "r²SCAN single point, in the main cell, 4 runs: 5 to 9 s each on one H100.", "r²SCAN relaxation, in the large cell, 3 runs: 14 to 20 s each on one H100."]}